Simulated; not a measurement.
{"formula": "Ba2Cu2S3", "space_group": "C2/m", "property": "electronic permittivity and Born charges", "method": {"name": "HSE06 perturbation theory, with the ions held, on the structure from r²SCAN+rVV10", "program": "dft", "known_error": "In our tests of HSE06 on 19 crystals without moments, the electronic permittivity was typically 2% from the measured one, and at worst 35% too low."}, "notes": ["The indices and the reflectance, at normal incidence, hold well below the gap and above the vibrations, and the polarisability is by Clausius and Mossotti's relation. A single permittivity is a mean over directions, and the single index and the reflectance follow from the mean electronic permittivity. The principal indices are listed lowest first, and the birefringence is their spread.", "Tensors have x along a and y in the plane of a and b, and a Born tensor is that of the atom at its site's listed position, with a row for each direction of the field. An element's sites are numbered in the structure's order.", "The structure's stability wasn't tested in HSE06.", "The remaining notes are on the crystal's structure and ground state.", "r²SCAN+rVV10 puts Cu's and Ag's filled d levels too high, so such a compound's gap is typically 0.6 to 1.1 eV too narrow, and can close."], "caution": "Some of these results are doubtful; see the notes after them.", "structure": {"cell": {"a": 13.72, "b": 4.12, "c": 6.376, "beta": 99.47}, "sites": [["Ba", "4i", 0.3552, 0, 0.7706], ["Cu", "4i", 0.1124, 0, 0.7707], ["S", "2a", 0, 0, 0], ["S", "4i", 0.3255, 0, 0.2758]], "relaxed_in": "r²SCAN+rVV10", "starting_structure": "a calculated one from the Alexandria database"}, "values": {"electronic_permittivity": 5.28, "refractive_index": 2.3, "principal_refractive_indices": [2.134, 2.34, 2.409], "birefringence": 0.276, "reflectance_below_the_gap": 0.155, "electronic_polarisability_Å3_per_formula_unit": 24.9, "electronic_permittivity_tensor": [[5.37, 0, -0.3], [0, 5.8, 0], [-0.3, 0, 4.66]], "born_charges_e": [{"site": "Ba", "mean": 2.67, "tensor": [[2.79, 0, 0.44], [0, 2.43, 0], [0.27, 0, 2.78]]}, {"site": "Cu", "mean": 0.59, "tensor": [[0.6, 0, -0.46], [0, 1.04, 0], [-0.36, 0, 0.13]]}, {"site": "S1", "mean": -2.17, "tensor": [[-2.7, 0, -0.2], [0, -2.08, 0], [-0.09, 0, -1.74]]}, {"site": "S2", "mean": -2.17, "tensor": [[-2.04, 0, 0.12], [0, -2.43, 0], [0.13, 0, -2.05]]}]}, "ground_state": {"method": "r²SCAN+rVV10", "program": "dft", "energy_above_hull_meV_per_atom": 83, "magnetic_order": "none"}, "notes_on_the_results": {"notes": ["Where the gap without exact exchange is narrow or closed, as it is here, HSE06's electronic permittivity can be far off."]}, "run_times": {"this_property": ["HSE06 single point (7 atoms, 48 k-points): 8 s on 16 vCPUs (Intel Xeon).", "HSE06 DFPT permittivity and Born charges with their ground state (7 atoms, 48 k-points, further k-points of its own for the field's response): 2.8 min on 16 vCPUs (Intel Xeon).", "Together these used 46 vCPU-minutes."]}}